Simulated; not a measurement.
{"formula": "V3AuN", "space_group": "Cmmm", "property": "magnetocrystalline anisotropy and orbital moments", "method": {"name": "r²SCAN with spin–orbit coupling, in the projected form, by second variation, summed by tetrahedra, without the spins' canting", "program": "dft", "known_error": "On 20 ferromagnetic metals in our tests, given their measured structures and orders, it had the measured easy direction for 16 and the anisotropy constant within a factor of two for 10, but another order can reverse its sign. r²SCAN has no unique form for spins that can tilt. On 60 random magnets with small cells, in the DFT code but with smearing, older PAW data and coarser k-meshes, the spin–orbit part in its multicollinear form, which we trust less, differed from the projected form's by a median of 21%, and had the other sign for 6."}, "notes": ["In the calculated order, spins are opposed in all of the V2–V2 pairs at 2.70 Å and in all of the V1–V1 pairs at 2.79 Å. An element's sites are numbered as they come in the structure. The real crystal's pattern can be another.", "With so heavy an element, second variation can be a third off a self-consistent result.", "The anisotropy is for 0 K, and includes the dipolar energy. We haven't tested the orbital moments against measurements.", "The remaining notes are on the crystal's structure and ground state.", "A non-collinear magnetic order, of which none was calculated, may be lower.", "r²SCAN can give a metal moments that are too large, or that the real one lacks, and can choose the wrong order."], "caution": "The crystal's structure or ground state is in some doubt; see the notes after the results.", "values": {"anisotropy_constant_MJ_per_m3": 0.27, "anisotropy_energy_meV_per_magnetic_atom": 0.036, "easy_axis": "a", "hard_axis": "b", "direction_is_clear_of_the_k_point_error": true, "orbital_moments_μB": {"spins along a": {"V1": -0.009, "V2": -0.004, "V3": -0.008, "Au": 0.006}, "spins along c": {"V1": -0.01, "V2": -0.012, "V3": -0.002, "Au": 0.009}}}, "structure": {"cell": {"a": 5.582, "b": 11.411, "c": 3.987}, "sites": [["V", "4e", 0.25, 0.25, 0], ["V", "4g", 0.2415, 0, 0], ["V", "4j", 0, 0.1276, 0.5], ["Au", "4j", 0, 0.3738, 0.5], ["N", "4i", 0, 0.126, 0]], "relaxed_in": "r²SCAN", "starting_structure": "a calculated one from the Alexandria database"}, "ground_state": {"method": "r²SCAN", "program": "dft", "energy_above_hull_meV_per_atom": 33, "magnetic_order": "antiferromagnetic"}, "notes_on_the_results": {"notes": ["Spin–orbit coupling is added to the collinear state by second variation. In r²SCAN the spin moments within atomic spheres are V1 ±1.06, V2 ±0.91, V3 ±1.08 μB.", "The easiest direction is a. Spins along c cost 0.0362 meV per magnetic atom more, and along b, the hardest, 0.2999. The barrier between the first two is K = 0.274 MJ/m³, to within about 0.051 from the k-points and how they are summed.", "In meV per magnetic atom, the energy along c less that along a is made of +0.050 from spin–orbit coupling in second variation with smearing, −0.008 from removing the smearing and −0.005 from the dipolar fields between the atoms (without a sample's shape). Half the change in each element's spin–orbit energy is V −0.012, Au +0.048, N +0.000. That splits what two elements cause together equally between them, and would add up to the first part if second order were exact.", "Orbital moments are means over a site's atoms, projected on orthogonalised (Löwdin) atomic orbitals, in second variation, and positive where parallel to the atom's spin.", "The dipolar part is summed over the spin density of the run without spin–orbit coupling. It leaves out each atom's field on itself, taking an atom to be all the points that lie nearest to it.", "In its projected form, r²SCAN sees the spin density only along the direction that is being tested, so a tilt of the spins away from that direction has no exchange field. Symmetry lets the spins cant when they lie along some of these directions. The projected form leaves out the energy of that canting, which can exceed the whole anisotropy, and reverse its sign.", "The finest k-mesh has 2,048 points. The directions' energies are summed on it by tetrahedra, which have no smearing but converge more slowly with the k-mesh. The density, the spin and orbital moments and the elements' shares have a Gaussian smearing of 0.1 eV. The PAW data and the cutoff, of 561 eV, are the defaults of the DFT code.", "The remaining notes are on the crystal's structure and ground state.", "The crystal lies 33 meV per atom above another structure of this formula, one from our own calculations in space group Pm-3m."]}, "run_times": {"this_property": ["r²SCAN single point (20 atoms, 256 k-points, spin-polarised): 97 s on 8 vCPUs (Intel Xeon).", "NumPy and SciPy, dipolar sum over the spin density: 11 s on 8 vCPUs (Intel Xeon).", "r²SCAN single point with force-theorem magnetic anisotropy, continued from the converged state (20 atoms, 256 k-points, 2,048-point k-mesh for the non-self-consistent bands, spin-polarised): 35 min on 8 vCPUs (Intel Xeon).", "Together these used 4.9 vCPU-hours."]}}